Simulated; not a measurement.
{"formula": "Sc3Ag2In3", "space_group": "P-62m", "property": "optical response and colour of a metal", "method": {"name": "r²SCAN", "program": "dft", "known_error": "In our tests on 21 metals, its reflectance near 633 nm missed the measured one by 4 percentage points in the median, but by 19 to 28 in copper, TiN and AuAl₂, and in an earlier test by 38 in VN."}, "notes": ["The spectrum is that of independent particles, without local fields or spin–orbit coupling. The free electrons' damping isn't calculated, but taken as 0.1 eV. The transitions between bands are smeared by 0.1 eV, and their lifetimes, which would smooth peaks and dips, are left out.", "A reflectance is a flat surface's at normal incidence, and the colour is that of its mirror reflection in daylight. They and ε are means over polarisations. The film is free-standing and has that mean ε, and the sunlight is AM1.5G. The sphere is far smaller than the wavelength, and a value for a range is a mean over photon energy. The dip is the lowest clear local minimum from 390 to 750 nm, and its place is only rough.", "r²SCAN puts the filled d bands of Ag too high, so any transitions from them begin too low, in a true metal by some tenths of an eV.", "The lowest plasmon is taken as the first energy at which ε₁ rises through zero with an ε₂ under 2, or under 5 if that zero is sharp. The strongest peak of energy loss can lie far higher. Over 8 eV ε₁ often grazes zero, so the plasmon can be many eV wide, and another zero could have counted. Its energy hasn't been tested against measurement."], "structure": {"cell": {"a": 7.523, "c": 3.49}, "sites": [["Sc", "3f", 0.4052, 0, 0], ["Ag", "2d", "1/3", "2/3", 0.5], ["In", "3g", 0.7613, 0, 0.5]], "relaxed_in": "r²SCAN", "starting_structure": "a calculated one from the Alexandria database"}, "values": {"unscreened_plasma_energy_of_free_electrons_eV": 3.99, "least_unscreened_plasma_energy_over_polarisations_eV": 3.11, "polarisation_of_plasmon_and_onset": "along c", "lowest_plasmon_eV": 12.31, "interband_onset_eV": null, "reflectance_percent": {"450 nm": 45, "550 nm": 50, "633 nm": 56, "650 nm": 56}, "permittivity_at_633_nm": {"ε1": -3.8, "ε2": 18}, "dip_in_reflectance": {"wavelength_nm": 430, "reflectance_percent": 45}, "interband_ε2": {"0.5 eV": 64, "0.75 eV": 33, "1 eV": 42, "1.25 eV": 28, "1.5 eV": 19, "2 eV": 17, "3 eV": 13, "5 eV": 7.2}, "plasmonic_quality_−ε1/ε2_at_633_nm": 0.22, "colour_CIELAB": {"L*": 76, "a*": 3, "b*": 6, "C*": 7}, "sunlight_absorbed_by_an_opaque_piece_percent": 41, "daylight_through_a_10_nm_film_percent": 31, "width_of_hyperbolic_range_eV": 0.0, "absorption_of_a_small_sphere_in_water_um2_per_um3": {"400 to 700 nm": 18, "700 to 1350 nm": 6.1}, "mean_interband_ε2_from_800_to_2500_nm": 34}, "ground_state": {"method": "r²SCAN", "program": "dft", "energy_above_hull_meV_per_atom": 37, "magnetic_order": "none"}, "notes_on_the_results": {"notes": ["The free electrons' plasma energy is 3.99 eV (3.1 across c and 5.3 along c). The plasmon is given for light polarised along c, where the crystal conducts best. That polarisation's ε₁ first rises through zero at 2.16 eV, but with an ε₂ of 8.7 that is too damped to count as a plasmon. The lowest zero that is sharp, or has little loss, is the plasmon at 12.31 eV.", "Up to 8 eV, the mean ε₂ of the transitions between bands has a local peak of 15 at 3.3 eV. For light polarised along c, the ε₂ of the transitions between bands is already over 1 at 0.3 eV, the lowest energy that is looked at, so no onset is given. A clear window, in which it stays under 1 just above the plasmon, is looked for only where the plasmon lies under 5 eV.", "At 633 nm, depending on the polarisation, it reflects 59% across c and 50% along c, a contrast of 9 points.", "The absorption of a small sphere of it in water has no strong, clear peak between 0.5 and 5 eV, but rises to 84 μm² per μm³ by 5 eV. The sphere's plasmon needs ε₁ near −3.5 and a small ε₂.", "From 2.17 eV to 2.83 eV, ε₁ is negative for one polarisation and positive for another, and that is the widest of several such stretches. But to count as hyperbolic it has to be larger in size than ε₂ in both, and no such range is 0.05 eV wide. Within that stretch it comes nearest at 2.34 eV, where ε is −4.0 + 14i across c and 2.6 + 9.1i along c."]}, "run_times": {"this_property": ["r²SCAN single point with independent-particle optics (8 atoms, 468 k-points, 121 bands, k·p interpolation between the k-points): 74 s on 4 vCPUs (AMD EPYC)."]}}